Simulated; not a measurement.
{"formula": "Pr2(HPO3)3·H2O", "space_group": "P2_1/c", "property": "point defect", "of": {"defect": "C on O's site", "site": ["O", "4e", 0.3447, 0.1165, 0.7973]}, "method": {"name": "r²SCAN supercell at one k-point, searched from several starting structures in PBEsol, relaxed in VASP, given its energies by single points in our DFT code, corrected for its size, and set against HSE06's band edges", "program": "VASP 6.6.1 for the supercells' structures, with our DFT code for their energies, our DFT code for the band edges and the permittivity, and pydefect 0.10.1 for the correction", "known_error": "Twenty-four acceptors' levels were 0.26 eV from measured ones on average, and mostly too deep; formation energies were 0.5 eV off for Schottky and Frenkel pairs, nearly all in halides, and a like calculation of neutral oxygen vacancies was 0.8 eV off. All those tests but the oxygen vacancies' had VASP's energies for the supercells, and not our DFT code's. The cells weren't relaxed again in our DFT code, which would usually change the energies only slightly. A capture's relaxation and emission peak are more sensitive to that."}, "notes": ["Aligned by the mean electrostatic potential, HSE06's valence-band top lies 0.79 eV below r²SCAN's, and its conduction-band bottom 0.37 eV above r²SCAN's, whose gap is 6.26 eV with the supercell's settings. The 4f electrons of Pr are held in the core, so any band edge, level or trapping that they would bring is left out. Unless it is said below, a deep level stays put while those edges move, so its depth changes by that edge's shift.", "The remaining notes are on the crystal's structure and ground state.", "Pr is calculated as trivalent, with its 4f electrons held in the core, so their moment and levels are left out. Its PAW file is pslibrary's, regenerated with an added f projector that was set by agreement with VASP.", "The gap in r²SCAN is usually too narrow, but the 4f levels that are left out, above all Pr's and Tb's, can really lie inside a wide gap, and make the real one narrower still."], "caution": "Some of these results are doubtful; see the notes after them.", "values": {"host_band_gap_eV": 7.43, "stable_charges": null, "transition_levels": [{"charges": "+4/+2", "above_valence_band_eV": null, "below_conduction_band_eV": null}, {"charges": "+2/+1", "above_valence_band_eV": null, "below_conduction_band_eV": null}, {"charges": "+1/0", "above_valence_band_eV": 3.09, "below_conduction_band_eV": 4.34}, {"charges": "0/-2", "above_valence_band_eV": 4.65, "below_conduction_band_eV": 2.77}], "formation_energy_with_fermi_level_at_valence_band_top_eV": {"+4": -5.33, "+3": -2.61, "+2": null, "+1": null, "0": 4.23, "-1": 9.37, "-2": 13.54}, "formation_energy_with_fermi_level_in_mid_gap_eV": 4.23, "growth_for_these_energies": {"chemical_potentials_from_elements_at_0_K_eV": {"C": -1.29, "O": -3.19}, "in_equilibrium_with": ["the phases into which the crystal would decompose, in its place", "solid PH₃ from our own calculations", "solid (H₃PO₄)₂·H₂O from the Materials Project", "solid PrPO₄ from the Materials Project", "solid CH₄ from the Materials Project"]}, "unpaired_electrons": {"+4": 0, "+2": 0, "+1": null, "0": 0, "-2": 0}, "capture_of_a_carrier": {"charge_before": -2, "captures": "hole", "zero_phonon_line_eV": 4.17, "relaxation_energy_eV": 1.82, "mean_phonon_energy_meV": 62, "huang_rhys_factor": null, "classical_barrier_to_nonradiative_capture_eV": 0.76, "emission_peak_if_radiative_eV": 2.35, "emission_width_at_300_K_eV": 0.87}}, "structure": {"cell": {"a": 9.634, "b": 8.048, "c": 13.611, "beta": 113.51}, "sites": [["Pr", "4e", 0.0903, 0.2129, 0.4619], ["Pr", "4e", 0.317, 0.0791, 0.2676], ["H", "4e", 0.1439, 0.7453, 0.3339], ["H", "4e", 0.2784, 0.0713, 0.8298], ["H", "4e", 0.3053, 0.7294, 0.5213], ["H", "4e", 0.3603, 0.0307, 0.7515], ["H", "4e", 0.5026, 0.6077, 0.4794], ["P", "4e", 0.0446, 0.6159, 0.3289], ["P", "4e", 0.2678, 0.6953, 0.1001], ["P", "4e", 0.4447, 0.2489, 0.0542], ["O", "4e", 0.0571, 0.1682, 0.1142], ["O", "4e", 0.0609, 0.0885, 0.2895], ["O", "4e", 0.1398, 0.0362, 0.8797], ["O", "4e", 0.1444, 0.5641, 0.0446], ["O", "4e", 0.1924, 0.6718, 0.6435], ["O", "4e", 0.3362, 0.1894, 0.1052], ["O", "4e", 0.3447, 0.1165, 0.7973], ["O", "4e", 0.3431, 0.1557, 0.4529], ["O", "4e", 0.4115, 0.6185, 0.181], ["O", "4e", 0.4179, 0.6597, 0.8707]], "relaxed_in": "r²SCAN", "starting_structure": "a measured one from the Crystallography Open Database"}, "ground_state": {"method": "r²SCAN", "program": "our DFT code", "energy_above_hull_meV_per_atom": 29, "magnetic_order_without_4f_moments": "none"}, "notes_on_the_results": {"notes": ["Charges from +4 to −2 were calculated, in a supercell of 160 atoms whose images lie 12.6 Å apart. There, at one mean-value k-point, away from Γ, VASP relaxed 23 defect structures with PBEsol, and then, with r²SCAN, the best at each charge that the defect held. A relaxation stops, often at its first step in the second functional, once it is predicted to gain under 4 meV more in the first or 8 meV in the second, and that gain is counted. One that runs out of steps may have up to 50 meV left. The size correction (after Kumagai and Oba) uses a static permittivity of 6.5 to 7.5 by axis. Of three sites it is on the one that is lowest at a charge of −2, by 1.22 and 1.60 eV in PBEsol. Its other charges were started only there, and on another site its levels may differ. Of the ten sites that O has, only three were calculated.", "The formation energies and levels are from single points in our DFT code with r²SCAN, at the same k-point, on the structures that VASP relaxed: the perfect cell's and the defect's at charges of +4, +3, +2, +1, 0, −1 and −2. The elements' energies are our DFT code's too, as the chemical potentials are. The structures, the spins, the orbitals that decide which states count and the relaxation that follows a capture are VASP's. So are r²SCAN's own gap and band edges above, and the energy by which the perfect crystal traps a carrier, which therefore compares only roughly with the energies here. Our DFT code holds the 4f electrons of Pr in the core too, with an f projector that was set by agreement with VASP.", "The level (0/−2) takes more than one electron at once (negative U), and there the charge −1 lies 0.48 eV higher.", "At a charge of −2, it has 2 H at 1.08 Å and 1 P at 1.72 Å, where O had 2 H at 0.98 Å, and lies 1.3 Å off the site, and one H atom has moved 1.9 Å off its site. At a charge of 0, it has 2 H at 1.09 Å, where O had 2 H at 0.98 Å, and lies 1.0 Å off the site, and one H atom has moved 1.7 Å off its site. At a charge of +1, with one unpaired electron and 78% of the atoms' spin on one C, it has 2 H at 1.08 Å, where O had 2 H at 0.98 Å, and lies 1.1 Å off the site, and one H atom has moved 1.5 Å off its site. At a charge of +4, it has 1 H at 1.09 Å and 1 O at 1.21 Å, where O had 2 H at 0.98 Å, and lies 1.2 Å off the site, and one H atom has moved 2.1 Å away from the defect's site.", "By these energies the crystal can't form from H₂ and O₂ at 1000 K and 1 bar (−0.71 eV for H and −1.10 eV for O), so, of the growths that its competing phases allow, the one that needs the least of those gases is taken, whether or not it is the best. These energies put the crystal 29 meV per atom above its competing phases of other formulas, which is within the functional's error, so it is taken as level with them, which narrows the chemical potentials' range or fixes them.", "At a charge of −2 the defect can capture a hole from the valence-band top, which frees 4.17 eV. The atoms then move, by 6.3 amu^½ Å in mass-weighted distance, and give 1.82 eV to phonons, so the emission peaks at 2.35 eV. Of that relaxation, 0.26 eV is the correction for the cell's size, mostly for the ions' polarisation beyond it. The motion and its forces are only those within the cell. By the forces that set off that motion, the phonons' mean energy is 62 meV, and so the Huang–Rhys factor is 29. That makes the band 0.79 eV wide at half its height in the cold, and 0.87 eV at 300 K. The two states' parabolas cross 0.76 eV up, which is the classical barrier to capture without light. Any error in HSE06's gap passes into these energies. This capture is at the level (−1/−2), 4.17 eV above the valence-band top and 3.26 eV below the conduction-band bottom. That isn't among the levels above, since the state at a charge of −1 misses being stable by 0.48 eV where it comes nearest. In that state, with one unpaired electron and 68% of the atoms' spin on one C, it has 2 H at 1.09 Å, where O had 2 H at 0.98 Å, and lies 1.8 Å off the site, and one H atom has moved 2.0 Å off its site. Stiff modes rule the phonons' mean energy, and far softer ones the atoms' motion, so that Huang–Rhys factor can't be trusted. The hole is taken from its band's edge, though by this method it first traps itself in this crystal, by 0.99 eV, which would lower the zero-phonon line by as much. In our tests in GaN, this method's emission peaks were 0.15 to 0.9 eV too low.", "The closed shell at a charge of +2 came out unstable beside a stable open one, from whose structure it wasn't started. So a lower form or spin of it may have been missed, and its energy and levels aren't settled.", "With the Fermi level near enough to the valence-band top, or less than 0.66 eV below the conduction-band bottom, its energy is below zero, so it would form until it had pushed the Fermi level back.", "The size correction reaches 3.2 eV, so the energy at a charge of +4 and +3 is less sure. Its structure at a charge of +2 isn't described here, and may differ by bonds that are broken or made. No charge more positive than +4 was calculated, though it may reach one, so a level may be missing, and the formation energy too high. Only the nearest neighbours are listed, so longer bonds may be left out. HSE06 often makes so wide a gap too narrow, by a few tenths of an eV or, in the widest, by over 2 eV, so levels may lie further from one edge or both than is given, and one just inside the true gap may be missed. The edges' error also passes into the formation energies of charged states, and of those with a shallow or localised carrier.", "With two or more holes, this defect may have a lower structure than the search found, since the atoms around it can then bond or move in more ways than were tried. So the values that this is likeliest to change aren't given, and the others are for the structures that were found."]}, "run_times": {"this_property": ["Our DFT code, r²SCAN single point, 9 runs: from 16 s (80 atoms, 12 k-points) to 3.9 min (160 atoms, 1 k-point, spin-polarised, charged cell) on 16 vCPUs (Intel Xeon), summing to 17 min.", "Our DFT code, HSE06 single point with band energies (80 atoms, 9 k-points, bands at 2 k-points): 4.7 min on 32 vCPUs (Intel Xeon).", "Our DFT code, r²SCAN single point with band energies (80 atoms, 24 k-points, bands at 4 k-points): 43 s on 16 vCPUs (Intel Xeon).", "Our DFT code, r²SCAN DFPT Γ-point phonons, permittivity and Born charges with their ground state (80 atoms, 12 k-points): 75 min on 16 vCPUs (AMD EPYC).", "pydefect, finite-size charge corrections, 29 runs: 2 to 4 s each on 4 vCPUs, summing to 81 s.", "Its runs, timed or not, include those on the perfect crystal, and any on an element, but not those behind its hull of competing phases."]}}